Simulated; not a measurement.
{"formula": "Mn4Co5Zn", "space_group": "P4/mmm", "property": "Bader charges", "method": {"name": "r²SCAN, with Bader's analysis of the density", "program": "our DFT code", "known_error": "In our tests on over 100 crystals, our DFT code's and VASP's mean charges of an element differed by 0.01 e in the median, and by about 0.3 e at most, in perchlorates, where our DFT code's match a calculation with all the electrons."}, "notes": ["Sites are numbered by element in the order of the structure's list, and are given only where an element's atoms differ by 0.05 e or more.", "A Bader charge is not an oxidation state: in a salt it's usually smaller, and in an alloy it also counts how the atoms share the space.", "Our own script averages the atoms' charges, and gives any maximum of the density on a bond between two like atoms of a non-metal or metalloid to those atoms.", "Electrons between the atoms, as in an electride, count as an atom's unless the density has a maximum there.", "The remaining notes are on the crystal's structure and ground state.", "r²SCAN puts the magnetic metals Cr, Fe and Co too low in energy beside many of their compounds, so one that has been made can seem unstable, most of all where that element is among its competing phases.", "r²SCAN can give a metal moments that are too large, or that the real one lacks, and can choose the wrong order.", "r²SCAN's large moments on Mn made several metals' volumes over 5% too large in our tests."], "caution": "The crystal's structure or ground state is in some doubt; see the notes after the results.", "values": {"mean_charges_e": {"Mn": 0.49, "Co": -0.4, "Zn": 0.08}, "charges_of_unlike_sites_e": {"Co1": -0.47, "Co2": -0.46, "Co3": -0.32}, "mean_basin_volumes_Å3": {"Mn": 10.5, "Co": 12.3, "Zn": 11.4}}, "structure": {"cell": {"a": 2.859, "c": 14.074}, "sites": [["Mn", "2g", 0, 0, 0.1002], ["Mn", "2g", 0, 0, 0.3006], ["Co", "1c", 0.5, 0.5, 0], ["Co", "2h", 0.5, 0.5, 0.1999], ["Co", "2h", 0.5, 0.5, 0.3978], ["Zn", "1b", 0, 0, 0.5]], "relaxed_in": "r²SCAN", "starting_structure": "a calculated one from the Alexandria database"}, "ground_state": {"method": "r²SCAN", "program": "our DFT code", "energy_above_hull_meV_per_atom": 97, "magnetic_order": "antiferromagnetic", "kind_of_order_is_decided_in_this_method": false}, "notes_on_the_results": {"notes": ["The remaining notes are on the crystal's structure and ground state.", "The magnetic order is undecided, since the lowest states are too close to rank with confidence."]}, "run_times": {"this_property": ["Our DFT code, r²SCAN single point with Bader charges (20 atoms, 392 k-points, spin-polarised): 46 s on 16 vCPUs (AMD EPYC)."]}}